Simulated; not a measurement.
{"formula": "NaLiSe", "space_group": "Pnma", "property": "spin–orbit splittings at the band edges", "method": {"name": "r²SCAN with spin–orbit coupling", "program": "dft", "known_error": "In our tests on 11 semiconductors with no atom heavier than tellurium, r²SCAN's split-off energies were typically 5% under the measured ones (in Carrier and Wei, arXiv:cond-mat/0403409), while its gaps are usually too narrow, and its spin splittings have had only one test against measurement (Sakano et al., arXiv:1205.3005)."}, "notes": ["The bands, and so the gap, were made self-consistent with spin–orbit coupling, with no atom moved.", "The crystal has an inversion, which with time reversal keeps every level twofold, so no band's spins are split.", "The remaining notes are on the crystal's structure and ground state.", "The gap in r²SCAN is typically 20 to 30% too narrow, by our tests."], "values": {"r²SCAN_gap_without_the_coupling_eV": 3.28, "r²SCAN_gap_with_the_coupling_eV": 3.19, "valence_top_at": "Γ", "conduction_bottom_at": "Γ", "valence_spin_splitting_meV": 0, "valence_spin_splitting_coefficient_α_eV_Å": 0, "conduction_spin_splitting_meV": 0, "conduction_spin_splitting_coefficient_α_eV_Å": 0}, "structure": {"cell": {"a": 7.143, "b": 4.241, "c": 7.718}, "sites": [["Na", "4c", 0.0149, 0.25, 0.1833], ["Li", "4c", 0.1428, 0.25, 0.5715], ["Se", "4c", 0.2777, 0.25, 0.8926]], "relaxed_in": "r²SCAN", "starting_structure": "a calculated one from the Materials Project"}, "ground_state": {"method": "r²SCAN", "program": "dft", "energy_above_hull_meV_per_atom": 0, "magnetic_order": "none"}, "notes_on_the_results": {"notes": ["Without the coupling, the valence edge at Γ has three levels within 93 meV. With it, the second pair of levels there lies 60 meV lower than the first, and the third 405 meV lower. The closest fit to one threefold level has a split-off energy of 368 meV. That doesn't count as a value, since without the coupling another level lies 340 meV lower, and the coupling here may be strong enough to mingle the two.", "Without the coupling, the conduction edge isn't a threefold level that lies clear of the other bands, so it gets no split-off energy."]}, "run_times": {"this_property": ["r²SCAN+SOC single point with band energies (12 atoms, 54 k-points, with a search for the band edges over many further k-points): 9 s on 16 vCPUs (AMD EPYC)."]}}